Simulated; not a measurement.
{"series": "Reduction of M(IV) with 3 × fluoride, at a net charge of 0, to M(III), with no proton", "what_changes": "the element M", "about": "These values are gathered from the members' own records, and the series may have further members that aren't given here. A pair of members is compared in the methods that have both. The methods disagree on it if two put it in opposite orders, each by more than any stated margin, and it's otherwise too close to tell if one is within that margin. Signs are counted likewise. A percentage is null where the mean size is within the margin. Agreement between methods doesn't show that they're right.", "quantities": [{"quantity": "standard potential against the hydrogen electrode, in V, with 12 outer waters", "methods_and_checks": ["Single points in def2-TZVPD and SMD water, with any CCSD(T) in a local approximation (DLPNO) and near its basis limit, on B3LYP-D4's structures and vibrations of the lowest forms that a learned potential proposed, at 25 °C. Any CCSD(T) has ωB97M-V's outer waters. All methods share their arrangements, which scatter by about 6 kJ/mol a solute, so small differences between members may be chance. Against 76 potentials that were measured, or follow from measured constants, ωB97M-V's values with 12 outer waters were 0.20 V off on average (34% of their mean size), with a mean error of +0.12. The other methods' average misses were: PBE0-D3(BJ) 0.19, r²SCAN-D4 0.31, CCSD(T) 0.08 (on 12). Between like-charged cases that differ only in the ion or the ligand, the 104 changes were off by 35% of their measured mean size, and 96% of the 83 of 0.2 V or more had the right sign. Within one oxidation state, the 46 changes were off by 14% of their measured mean size, and 100% of the 35 of 0.2 V or more had the right sign. The check of ωB97M-V, whose marks were 0.3 V, 50% and 85%, was passed."], "members": [{"member": "Ti", "note": "[TiF₃(OH)(H₂O)₂] + e⁻ ⇌ [TiF₃(OH)(H₂O)₂]⁻.", "ωB97M-V": -0.13, "PBE0-D3(BJ)": -0.24, "r²SCAN-D4": -0.78}, {"member": "Mo", "note": "[MoF₃(OH)(H₂O)₂] + e⁻ ⇌ [MoF₃(OH)(H₂O)₂]⁻.", "ωB97M-V": 0.02, "PBE0-D3(BJ)": -0.05, "r²SCAN-D4": -0.26}, {"member": "Ru", "note": "[RuF₃(OH)(H₂O)₂] + e⁻ ⇌ [RuF₃(OH)(H₂O)₂]⁻.", "ωB97M-V": 0.88, "PBE0-D3(BJ)": 0.56, "r²SCAN-D4": 0.16}], "agreement": {"margin": 0.05, "all methods": {"on_each_member's_sign": {"agree": 2, "disagree": 0, "too_close_to_tell": 1}, "on_each_pair's_order": {"agree": 3, "disagree": 0}}, "PBE0-D3(BJ) against ωB97M-V": {"on_each_member's_sign": {"agree": 2, "disagree": 0, "too_close_to_tell": 1}, "on_each_pair's_order": {"agree": 3, "disagree": 0}, "mean_difference": -0.167, "mean_absolute_difference_as_percent_of_the_mean_size": 48.5, "mean_absolute_difference_in_changes_between_members_as_percent_of_their_mean_size": 24.8}, "r²SCAN-D4 against ωB97M-V": {"on_each_member's_sign": {"agree": 2, "disagree": 0, "too_close_to_tell": 1}, "on_each_pair's_order": {"agree": 3, "disagree": 0}, "mean_difference": -0.55, "mean_absolute_difference_as_percent_of_the_mean_size": 160.2, "mean_absolute_difference_in_changes_between_members_as_percent_of_their_mean_size": 43.6}}}, {"quantity": "standard potential against the hydrogen electrode, in V, with no outer waters", "methods_and_checks": ["Single points in def2-TZVPD and SMD water, with any CCSD(T) in a local approximation (DLPNO) and near its basis limit, on B3LYP-D4's structures and vibrations of the lowest forms that a learned potential proposed, at 25 °C. Each species' form was chosen by ωB97M-V, allowing for outer waters, and so needn't be its lowest without them, or in another method. Against 76 potentials that were measured, or follow from measured constants, ωB97M-V's values with no outer waters were 0.47 V off on average (83% of their mean size), with a mean error of +0.43. The other methods' average misses were: PBE0-D3(BJ) 0.36, r²SCAN-D4 0.27, LC-ωPBE-D3(BJ) 0.44, CCSD(T) 0.29 (on 12). Between like-charged cases that differ only in the ion or the ligand, the 104 changes were off by 29% of their measured mean size, and 99% of the 83 of 0.2 V or more had the right sign. Within one oxidation state, the 46 changes were off by 18% of their measured mean size, and 100% of the 35 of 0.2 V or more had the right sign. The check of ωB97M-V, whose marks were 0.3 V, 50% and 85%, was missed."], "members": [{"member": "Ti", "note": "[TiF₃(OH)(H₂O)₂] + e⁻ ⇌ [TiF₃(OH)(H₂O)₂]⁻.", "ωB97M-V": -0.55, "PBE0-D3(BJ)": -0.87, "r²SCAN-D4": -1.35, "LC-ωPBE-D3(BJ)": -0.63}, {"member": "Mo", "note": "[MoF₃(OH)(H₂O)₂] + e⁻ ⇌ [MoF₃(OH)(H₂O)₂]⁻.", "ωB97M-V": -0.48, "PBE0-D3(BJ)": -0.73, "r²SCAN-D4": -0.95, "LC-ωPBE-D3(BJ)": -0.59}, {"member": "Ru", "note": "[RuF₃(OH)(H₂O)₂] + e⁻ ⇌ [RuF₃(OH)(H₂O)₂]⁻.", "ωB97M-V": 0.65, "PBE0-D3(BJ)": 0.16, "r²SCAN-D4": -0.23, "LC-ωPBE-D3(BJ)": 0.36}], "agreement": {"margin": 0.05, "all methods": {"on_each_member's_sign": {"agree": 2, "disagree": 1}, "on_each_pair's_order": {"agree": 2, "disagree": 0, "too_close_to_tell": 1}}, "PBE0-D3(BJ) against ωB97M-V": {"on_each_member's_sign": {"agree": 3, "disagree": 0}, "on_each_pair's_order": {"agree": 3, "disagree": 0}, "mean_difference": -0.353, "mean_absolute_difference_as_percent_of_the_mean_size": 63.1, "mean_absolute_difference_in_changes_between_members_as_percent_of_their_mean_size": 20.0}, "r²SCAN-D4 against ωB97M-V": {"on_each_member's_sign": {"agree": 2, "disagree": 1}, "on_each_pair's_order": {"agree": 3, "disagree": 0}, "mean_difference": -0.717, "mean_absolute_difference_as_percent_of_the_mean_size": 128.0, "mean_absolute_difference_in_changes_between_members_as_percent_of_their_mean_size": 34.2}, "LC-ωPBE-D3(BJ) against ωB97M-V": {"on_each_member's_sign": {"agree": 3, "disagree": 0}, "on_each_pair's_order": {"agree": 2, "disagree": 0, "too_close_to_tell": 1}, "mean_difference": -0.16, "mean_absolute_difference_as_percent_of_the_mean_size": 28.6, "mean_absolute_difference_in_changes_between_members_as_percent_of_their_mean_size": 17.5}}}]}